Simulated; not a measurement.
{"material": "amorphous SiO₂/largely crystalline HfO₂ with an oxide layer of 75% Y and 25% Lu", "family": "dipole layers between amorphous silica and largely crystalline hafnia", "design": {"dopant": "Y", "codopant": "Lu", "share": 25}, "added_cations_1e14_per_cm2": {"Lu": 1.81, "Y": 5.44}, "method": "Learned potentials made this structure. NEP89 quenched the two films, and PET-MAD relaxed them, and then, with every mass set to 25 u, melted the middle of the stack at 5000 K, held it at 3200 K for 4.5 ps, cooled it to 1400 K in 9 ps and then to 100 K, and relaxed it. r²SCAN at 500 eV (PAW, Γ point, dipole correction) then relaxed it for up to 12 steps, towards 0.12 eV/Å. Atoms tagged 0 stayed where the potentials put them, and those tagged 2 moved as one body. The undoped stacks' and crystalline oxides' values were calculated beforehand in the DFT code, with the same PAW files. A threshold shift is the vacuum step of a blank, which is the same stack with a layer of HfO₂, less this stack's.", "check_against_measurements": "This method missed its check: for six elements, differences between mean shifts were 0.32 V off, where 0.25 was allowed and predicting no change gives 0.44. That supports a large change's direction, and not its size. The other quantities are unchecked. No measured shift was compared for Lu. Measured with Y alone, in other stacks: −0.14 V for 0.1 nm of its oxide, and −0.22 V for 0.7 nm (Zheng et al., IEEE Transactions on Electron Devices, 2022).", "limits": "There is no silicon channel, gate metal or fixed charge, and the layer was put at the interface by hand. The potentials have no explicit long-range electrostatics. PET-MAD's energies favour large dipoles more than r²SCAN's do, so it probably exaggerates differences between layers. The slab's free faces can set its gap. The melt's height is fixed by an assumed volume for each oxide, which the added thickness mostly repeats.", "note": "This is one small glass. Its step scatters from glass to glass by 0.6 to 1.2 V, depending on the layer, so only the mean of many is a prediction. A state's shares are as the DFT code divides it among the atoms, and another division would give other shares.", "zero_of_the_shifts": "The blank only adds HfO₂ to HfO₂, which should shift nothing, yet its vacuum step lies 0.26 ± 0.05 V from that of the stack with no layer, for an unknown cause. So the zero of these shifts is unsure by about that much, and those from the blank were mostly more negative than the measured ones.", "threshold_shift_of_all_cells_V": {"mean": -0.288, "standard_error": 0.077, "cells": 128, "mean_from_the_stack_with_no_layer": -0.024}, "r2SCAN": {"vacuum_step_hafnia_less_silica_eV": 0.382, "slab_gap_eV": 3.483, "highest_filled_state_shares": {"O": 0.95, "Si": 0.0, "Hf": 0.04, "Lu": 0.0, "Y": 0.0}, "lowest_empty_state_shares": {"O": 0.6, "Si": 0.11, "Hf": 0.07, "Lu": 0.15, "Y": 0.07}, "threshold_shift_V": -1.553, "largest_force_left_eV_per_angstrom": 0.075, "dopants": {"Lu": {"effective_coordination_number": 4.95, "oxygen_bond_angstrom": 2.23, "share_of_its_oxygens_on_Si": 0.5, "share_of_its_oxygens_on_Hf": 0.5}, "Y": {"effective_coordination_number": 5.48, "oxygen_bond_angstrom": 2.268, "share_of_its_oxygens_on_Si": 0.21, "share_of_its_oxygens_on_Hf": 0.82}}, "Si_O_Si_bridges": 43, "oxygens_on_one_Si": 10, "O_O_bonds": 0}, "structure_from_the_learned_potentials": {"cell_angstrom": [10.5, 10.5, 29.0], "elements": "O O O O O Si Si O O O O O O O Si O O Si O O O Si Si Si Si O O Si O O O Si O Si O O O O O O O Si O O O Si O Si O O Si Si O O Si O Si O O Si Si O O O Si O Si O O Si O Si Hf Hf Hf Hf Hf O O O O Hf O O Hf O Hf Hf Hf O O O O Hf O Hf O O O O O O O O O O O O O O O Hf Hf O Hf O Hf O O O Hf O Hf O O O O Hf O Hf O Hf Hf Hf O O O O O O O O O Hf Lu O O O Y Y O Y O O O Y O O Lu Y O O O Y", "tags": "11101111001111100001111010001011000001101101100001000001001011000110000121212121212221212211122211122221221121121221221211112211111121221221221111111111111111111111", "positions_angstrom": [[3.795, 9.49, 12.729], [1.91, 7.392, 10.183], [2.202, 4.401, 9.922], [6.349, 4.383, 5.682], [6.815, 8.835, 9.442], [4.639, 6.065, 12.229], [9.873, 5.545, 13.054], [5.094, 7.373, 11.313], [3.03, 7.819, 6.034], [0.044, 4.913, 8.412], [9.833, 0.189, 9.927], [8.42, 1.832, 11.693], [1.13, 8.574, 12.308], [6.109, 2.578, 12.666], [2.361, 9.727, 12.091], [4.617, 9.996, 6.202], [5.6, 1.878, 5.688], [1.66, 4.864, 8.468], [2.139, 3.711, 7.436], [10.219, 6.42, 11.708], [7.594, 7.957, 11.706], [6.809, 2.048, 11.317], [2.434, 8.722, 9.329], [7.954, 4.515, 5.946], [6.501, 7.585, 10.58], [3.749, 8.804, 8.383], [10.024, 2.492, 7.368], [2.183, 3.877, 5.815], [6.597, 2.804, 9.901], [4.959, 3.397, 7.761], [1.755, 0.576, 12.723], [9.537, 3.004, 11.439], [3.728, 3.622, 5.385], [8.817, 10.15, 6.082], [9.662, 0.844, 5.35], [1.021, 2.878, 5.22], [1.15, 9.013, 8.381], [6.383, 0.492, 11.128], [6.598, 6.487, 9.36], [2.187, 6.271, 7.873], [9.049, 4.232, 12.412], [3.408, 3.676, 10.745], [5.723, 0.973, 8.161], [9.898, 8.289, 10.039], [2.542, 9.868, 10.467], [6.803, 7.678, 8.233], [1.872, 5.429, 5.407], [10.202, 9.527, 8.864], [5.679, 7.827, 7.064], [2.955, 2.916, 12.09], [5.149, 3.364, 6.134], [10.038, 2.383, 5.74], [9.385, 9.998, 7.583], [8.171, 4.303, 7.561], [5.798, 0.552, 6.578], [4.068, 2.44, 9.906], [9.48, 3.697, 8.31], [8.848, 3.365, 5.2], [0.432, 2.624, 12.087], [4.233, 8.568, 6.869], [0.539, 7.627, 11.049], [9.389, 3.278, 9.87], [7.244, 10.468, 6.199], [8.555, 5.945, 5.429], [9.135, 7.288, 6.149], [4.446, 4.826, 11.178], [5.353, 2.367, 8.924], [8.223, 7.359, 7.508], [0.26, 7.228, 6.326], [1.817, 6.752, 6.362], [8.934, 8.699, 5.347], [1.764, 2.176, 12.891], [0.818, 1.258, 23.364], [4.72, 4.549, 19.654], [3.413, 3.009, 22.279], [7.631, 9.608, 18.486], [8.661, 6.508, 22.256], [0.868, 2.66, 19.455], [2.296, 4.757, 21.984], [7.094, 5.675, 16.08], [7.541, 4.759, 21.971], [4.511, 9.355, 16.208], [4.783, 3.013, 23.752], [7.226, 10.003, 23.789], [6.078, 1.257, 23.375], [8.933, 9.925, 20.098], [3.414, 6.51, 22.276], [2.052, 6.923, 14.468], [8.659, 10.008, 22.255], [1.97, 3.006, 23.8], [0.979, 5.903, 19.36], [8.72, 5.979, 14.115], [1.921, 8.232, 18.571], [6.078, 4.758, 23.372], [10.028, 3.008, 23.731], [0.822, 4.756, 23.366], [10.005, 0.027, 15.83], [2.68, 8.746, 15.345], [3.284, 10.206, 20.193], [4.823, 1.265, 21.794], [4.823, 8.259, 21.792], [7.227, 6.509, 23.787], [1.968, 6.509, 23.793], [3.459, 10.178, 17.659], [7.542, 8.258, 21.968], [10.07, 1.262, 21.774], [3.569, 2.986, 20.083], [8.799, 3.02, 19.997], [10.071, 8.262, 21.776], [4.422, 7.638, 17.465], [6.344, 3.876, 18.912], [6.079, 8.256, 23.371], [5.071, 5.982, 16.206], [7.226, 3.01, 23.789], [0.822, 8.26, 23.364], [3.805, 6.536, 20.024], [3.411, 10.012, 22.275], [4.782, 10.012, 23.747], [3.058, 5.828, 15.66], [1.967, 10.009, 23.796], [8.138, 0.242, 15.478], [8.981, 6.39, 20.173], [2.539, 1.408, 19.113], [5.964, 9.1, 19.27], [10.029, 6.51, 23.73], [4.782, 6.51, 23.752], [0.565, 7.123, 16.195], [4.049, 8.539, 19.377], [9.25, 4.834, 17.687], [3.652, 2.551, 15.624], [3.292, 6.481, 12.974], [9.961, 4.735, 19.634], [8.659, 3.009, 22.256], [9.863, 1.288, 19.624], [2.295, 1.261, 21.981], [10.07, 4.757, 21.778], [8.393, 1.065, 18.12], [2.297, 8.262, 21.983], [4.821, 4.763, 21.793], [0.832, 0.212, 18.72], [10.026, 10.014, 23.729], [7.542, 1.258, 21.978], [2.96, 2.312, 17.384], [9.051, 6.741, 16.426], [8.301, 9.99, 11.187], [5.321, 7.77, 15.099], [6.637, 9.989, 16.673], [5.071, 3.947, 15.355], [2.341, 6.278, 17.805], [1.188, 9.514, 16.808], [8.433, 8.308, 15.428], [5.322, 0.395, 13.125], [7.353, 10.107, 13.628], [5.919, 5.741, 13.192], [7.748, 2.3, 15.543], [7.125, 7.65, 13.907], [2.05, 2.534, 14.43], [4.512, 0.802, 15.141], [7.818, 3.183, 17.698], [7.025, 4.047, 14.261], [0.748, 5.475, 13.842], [8.947, 8.099, 17.987], [4.197, 5.05, 17.8], [10.49, 7.986, 19.679]]}, "structure_after_r2SCAN": {"cell_angstrom": [10.5, 10.5, 29.0], "elements": "O O O O O Si Si O O O O O O O Si O O Si O O O Si Si Si Si O O Si O O O Si O Si O O O O O O O Si O O O Si O Si O O Si Si O O Si O Si O O Si Si O O O Si O Si O O Si O Si Hf Hf Hf Hf Hf O O O O Hf O O Hf O Hf Hf Hf O O O O Hf O Hf O O O O O O O O O O O O O O O Hf Hf O Hf O Hf O O O Hf O Hf O O O O Hf O Hf O Hf Hf Hf O O O O O O O O O Hf Lu O O O Y Y O Y O O O Y O O Lu Y O O O Y", "tags": "11101111001111100001111010001011000001101101100001000001001011000110000121212121212221212211122211122221221121121221221211112211111121221221221111111111111111111111", "positions_angstrom": [[3.687, 9.472, 12.771], [1.851, 7.342, 10.143], [2.119, 4.34, 9.92], [6.349, 4.383, 5.682], [6.763, 8.809, 9.45], [4.479, 5.977, 12.113], [9.654, 5.482, 12.927], [4.956, 7.294, 11.208], [3.03, 7.819, 6.034], [0.044, 4.913, 8.412], [9.778, 0.134, 9.965], [8.302, 1.762, 11.66], [1.038, 8.482, 12.262], [5.966, 2.538, 12.619], [2.259, 9.661, 12.106], [4.617, 9.996, 6.202], [5.6, 1.878, 5.688], [1.66, 4.864, 8.468], [2.139, 3.711, 7.436], [10.064, 6.391, 11.616], [7.458, 7.884, 11.715], [6.691, 1.983, 11.304], [2.422, 8.684, 9.334], [7.954, 4.515, 5.946], [6.404, 7.522, 10.564], [3.749, 8.804, 8.383], [10.024, 2.492, 7.368], [2.183, 3.877, 5.815], [6.514, 2.784, 9.91], [4.959, 3.397, 7.761], [1.568, 0.501, 12.667], [9.406, 2.94, 11.394], [3.728, 3.622, 5.385], [8.817, 10.15, 6.082], [9.662, 0.844, 5.35], [1.021, 2.878, 5.22], [1.15, 9.013, 8.381], [6.256, 0.438, 11.125], [6.568, 6.462, 9.32], [2.187, 6.271, 7.873], [8.838, 4.185, 12.281], [3.314, 3.565, 10.709], [5.723, 0.973, 8.161], [9.854, 8.233, 9.94], [2.507, 9.805, 10.488], [6.803, 7.678, 8.233], [1.872, 5.429, 5.407], [10.202, 9.527, 8.864], [5.679, 7.827, 7.064], [2.848, 2.772, 12.026], [5.149, 3.364, 6.134], [10.038, 2.383, 5.74], [9.385, 9.998, 7.583], [8.171, 4.303, 7.561], [5.798, 0.552, 6.578], [3.966, 2.355, 9.829], [9.48, 3.697, 8.31], [8.848, 3.365, 5.2], [0.301, 2.598, 12.038], [4.233, 8.568, 6.869], [0.453, 7.564, 10.981], [9.32, 3.214, 9.824], [7.244, 10.468, 6.199], [8.555, 5.945, 5.429], [9.135, 7.288, 6.149], [4.372, 4.71, 11.085], [5.296, 2.346, 8.92], [8.223, 7.359, 7.508], [0.26, 7.228, 6.326], [1.817, 6.752, 6.362], [8.934, 8.699, 5.347], [1.614, 2.104, 12.835], [0.258, 0.886, 23.16], [4.191, 4.178, 19.454], [2.853, 2.637, 22.075], [7.144, 9.21, 18.307], [8.101, 6.136, 22.052], [0.374, 2.271, 19.284], [1.736, 4.385, 21.78], [6.768, 5.694, 15.851], [6.981, 4.387, 21.767], [4.122, 9.171, 16.098], [4.224, 2.641, 23.549], [6.666, 9.631, 23.585], [5.518, 0.885, 23.171], [8.38, 9.597, 19.906], [2.854, 6.138, 22.072], [1.815, 6.758, 14.271], [8.099, 9.636, 22.051], [1.41, 2.634, 23.596], [0.469, 5.576, 19.108], [8.52, 5.928, 14.0], [1.531, 7.891, 18.427], [5.518, 4.386, 23.169], [9.468, 2.636, 23.527], [0.262, 4.384, 23.162], [9.801, -0.068, 15.619], [2.32, 8.557, 15.152], [2.79, 9.831, 20.006], [4.263, 0.893, 21.59], [4.263, 7.887, 21.588], [6.667, 6.137, 23.583], [1.408, 6.137, 23.589], [2.937, 9.952, 17.472], [6.982, 7.886, 21.764], [9.51, 0.89, 21.57], [3.053, 2.622, 19.896], [8.283, 2.656, 19.704], [9.511, 7.89, 21.572], [3.99, 7.381, 17.326], [5.812, 3.509, 18.685], [5.52, 7.884, 23.167], [4.716, 5.815, 16.094], [6.666, 2.638, 23.585], [0.262, 7.888, 23.16], [3.286, 6.139, 19.822], [2.851, 9.64, 22.072], [4.222, 9.64, 23.544], [2.772, 5.613, 15.439], [1.407, 9.637, 23.593], [7.912, 0.079, 15.512], [8.474, 6.043, 19.973], [2.061, 1.035, 18.942], [5.485, 8.747, 19.099], [9.469, 6.138, 23.526], [4.222, 6.138, 23.548], [0.256, 6.873, 16.026], [3.572, 8.144, 19.27], [8.756, 4.535, 17.479], [3.357, 2.481, 15.638], [3.08, 6.36, 12.772], [9.46, 4.421, 19.439], [8.099, 2.637, 22.052], [9.389, 0.919, 19.431], [1.735, 0.889, 21.777], [9.51, 4.385, 21.574], [7.996, 0.639, 17.792], [1.737, 7.89, 21.779], [4.261, 4.391, 21.589], [0.339, -0.206, 18.6], [9.466, 9.642, 23.526], [6.982, 0.886, 21.774], [2.503, 2.045, 17.275], [8.73, 6.506, 16.273], [8.171, 9.921, 11.204], [4.918, 7.591, 14.975], [6.189, 9.688, 16.507], [4.884, 3.799, 15.29], [1.887, 5.963, 17.59], [0.821, 9.23, 16.646], [8.193, 8.206, 15.392], [5.184, 0.42, 13.199], [7.127, 10.008, 13.614], [5.723, 5.659, 13.102], [7.413, 2.106, 15.424], [6.814, 7.582, 13.92], [1.841, 2.508, 14.362], [4.18, 0.733, 15.142], [7.385, 2.834, 17.587], [6.792, 3.968, 14.212], [0.533, 5.29, 13.675], [8.532, 7.756, 17.869], [3.722, 4.713, 17.577], [10.063, 7.664, 19.516]]}, "run_times": ["melt and quench of 2 cells with the learned potential PET-MAD, 64 runs (164 atoms): 2,551 to 5,134 s each on 4 vCPUs (AMD EPYC, Intel Xeon).", "r²SCAN relaxation, 128 runs (164 atoms): 140 to 786 s each on 16 vCPUs (AMD EPYC, Intel Xeon).", "HSE06 single point, 4 runs (164 atoms): 558 to 772 s each on 16 vCPUs (AMD EPYC)."]}